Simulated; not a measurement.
{"formula": "CrMnGaC", "space_group": "P-6m2", "property": "altermagnetism and spin splitting", "method": {"name": "r²SCAN", "program": "dft", "known_error": "Its classing of a given order agreed with a second analysis for all 137 antiferromagnets in our tests, so it is as sure as the calculated order and structure."}, "notes": ["In the calculated order, spins are parallel out to 4.01 Å, and opposed in all of the Mn–Mn pairs at 4.09 Å and in none of the Cr–Cr pairs at 4.18 Å. The real crystal's pattern can be another.", "The remaining notes are on the crystal's structure and ground state.", "r²SCAN puts the magnetic metals Cr, Fe and Co too low in energy beside many of their compounds, so one that has been made can seem unstable, most of all where that element is among its competing phases.", "r²SCAN can give a metal moments that are too large, or that the real one lacks, and can choose the wrong order."], "values": {"is_altermagnet": false, "largest_spin_moment_within_a_sphere_μB": 2.67, "best_other_order_less_best_altermagnet_meV_per_magnetic_atom": -24}, "structure": {"cell": {"a": 2.93, "c": 12.574}, "sites": [["Cr", "2g", 0, 0, 0.3338], ["Mn", "2h", "1/3", "2/3", 0.1625], ["Ga", "1a", 0, 0, 0], ["Ga", "1d", "1/3", "2/3", 0.5], ["C", "2i", "2/3", "1/3", 0.2504]], "relaxed_in": "r²SCAN", "starting_structure": "a calculated one from the Open Quantum Materials Database"}, "ground_state": {"method": "r²SCAN", "program": "dft", "energy_above_hull_meV_per_atom": 7, "magnetic_order": "antiferromagnetic"}, "notes_on_the_results": {"notes": ["It isn't an altermagnet, since a translation takes one spin's atoms to the other's, which makes the two spins' bands the same at every k-point. Of the orders that were searched, the best altermagnet lies 24 meV per Cr or Mn atom higher. That compares the best order of each sort on the structure and k-points of the search's rougher runs, and so leaves out what each gains by relaxing. The two oppose about the same shares of the near pairs of spins, so a list of orders by those shares may show them as one."]}}